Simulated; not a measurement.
{"formula": "Cs2RbAs2Cl9", "space_group": "P-3m1", "property": "effective masses", "method": {"name": "r²SCAN+rVV10 without spin–orbit coupling or phonons, as the bare bands' conductivity masses, averaged over each edge's carriers at 300 K", "program": "The DFT code and BoltzTraP2 26.3.1", "known_error": "In our tests against HSE06 with spin–orbit coupling, r²SCAN's mean masses were 8% off for the electrons of 12 semiconductors and 13% off for the holes of nine, which were mostly too light."}, "notes": ["A carrier's mass is the harmonic mean over directions.", "The distance to the next band is the least at one k-point, among the states within 0.1 eV of the edge.", "The remaining notes are on the crystal's structure and ground state.", "The gap of a halide in r²SCAN+rVV10 is typically 25 to 35% too narrow, by our tests."], "structure": {"cell": {"a": 7.238, "c": 8.927}, "sites": [["Cs", "2d", "1/3", "2/3", 0.3266], ["Rb", "1a", 0, 0, 0], ["As", "2d", "1/3", "2/3", 0.8136], ["Cl", "3e", 0.5, 0, 0], ["Cl", "6i", 0.1757, 0.8243, 0.6722]], "relaxed_in": "r²SCAN+rVV10", "starting_structure": "a calculated one, made by putting other elements into a structure from the Materials Project or the Crystallography Open Database and relaxing it with the learned potential PET-OMat"}, "values": {"electron_mass_mₑ": 0.58, "electron_masses_by_direction_mₑ": {"in the ab plane": 0.57, "along c": 0.6}, "electron_density_of_states_mass_mₑ": 1.2, "effective_density_of_conduction_states_at_300_K_per_cm3": 3.1e+19, "conduction_bottom_at": "Γ", "distance_to_the_next_conduction_band_eV": 0.2, "hole_mass_mₑ": 1.2, "hole_masses_by_direction_mₑ": {"in the ab plane": 2.2, "along c": 0.64}, "hole_density_of_states_mass_mₑ": 1.7, "effective_density_of_valence_states_at_300_K_per_cm3": 5.5e+19, "valence_top_at": "Γ", "distance_to_the_next_valence_band_eV": 1.2}, "ground_state": {"method": "r²SCAN+rVV10", "program": "dft", "energy_above_hull_meV_per_atom": 3, "magnetic_order": "none"}, "run_times": {"this_property": ["r²SCAN+rVV10 single point with band energies, 5 runs (14 atoms, 36 k-points): from 6 s (bands at 24 k-points) to 41 s (bands at 320 k-points) on 16 vCPUs (Intel Xeon), summing to 1.7 min.", "BoltzTraP2, band interpolation and Boltzmann transport (14 atoms, 4 bands, 387 irreducible k-points): 3 s on 4 vCPUs (Intel Xeon).", "Together these used 28 vCPU-minutes."]}}